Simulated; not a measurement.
{"formula": "C3H8ON2", "space_group": "P2_12_12", "property": "effective masses", "method": {"name": "r²SCAN+rVV10 without spin–orbit coupling or phonons, as the bare bands' conductivity masses, averaged over each edge's carriers at 300 K", "program": "The DFT code and BoltzTraP2 26.3.1"}, "notes": ["A carrier's mass is the harmonic mean over directions.", "The distance to the next band is the least at one k-point, among the states within 0.1 eV of the edge.", "Coordinates of k are in the reciprocal axes of the conventional cell.", "The remaining notes are on the crystal's structure and ground state.", "In a crystal of molecules, the gap in r²SCAN+rVV10 was typically 35 to 45% narrower than by G₀W₀ in our tests."], "caution": "Some of these results are doubtful; see the notes after them.", "values": {"electron_mass_mₑ": 1.1, "electron_masses_by_direction_mₑ": {"along b": 0.9, "along a": 1.1, "along c": 1.4}, "electron_density_of_states_mass_mₑ": 1.1, "effective_density_of_conduction_states_at_300_K_per_cm3": 3e+19, "conduction_bottom_at": "Γ", "distance_to_the_next_conduction_band_eV": 0.58, "hole_mass_mₑ": 6.8, "hole_masses_by_direction_mₑ": {"along b": 3.3, "along c": 14, "along a": 15}, "hole_density_of_states_mass_mₑ": 10, "effective_density_of_valence_states_at_300_K_per_cm3": 8.1e+20, "valence_top_at": "near k = (0.16, 0, 0)", "distance_to_the_next_valence_band_eV": 0.0}, "structure": {"cell": {"a": 4.675, "b": 10.575, "c": 4.539}, "sites": [["C", "2a", 0, 0, 0.2132], ["C", "4c", 0.1179, 0.6573, 0.7703], ["H", "4c", -0.0499, 0.6796, 0.612], ["H", "4c", 0.0198, 0.6085, 0.9566], ["H", "4c", 0.1628, 0.0712, 0.5939], ["H", "4c", 0.209, 0.7463, 0.8501], ["O", "2a", 0, 0, 0.9377], ["N", "4c", 0.1733, 0.077, 0.3707]], "relaxed_in": "r²SCAN+rVV10", "starting_structure": "a measured one from the Crystallography Open Database"}, "ground_state": {"method": "r²SCAN+rVV10", "program": "dft", "energy_above_hull_meV_per_atom": 93, "magnetic_order": "none"}, "notes_on_the_results": {"notes": ["The valence band comes within 0.02 eV of its top at Γ too.", "The remaining notes are on the crystal's structure and ground state.", "Its volume ends 8% smaller than in the measured structure from which it began. The calculation leaves out thermal and zero-point expansion.", "Another structure of this formula, one from the Materials Project in space group P2_1/c, made of separate C₃H₈ON₂ molecules whose atoms are bonded differently, lies 6 meV per atom below the crystal."], "on_the_method": {"known_error": "We have no test on crystals of molecules or on bands as narrow as its holes', whose masses depend strongly on the functional, and whose real carriers often hop as small polarons."}}, "run_times": {"this_property": ["r²SCAN+rVV10 single point with band energies, 6 runs (28 atoms, 48 k-points): from 8 s (bands at 56 k-points) to 25 s (bands at 320 k-points) on 16 vCPUs (Intel Xeon), summing to 89 s.", "r²SCAN+rVV10 single point with band energies (28 atoms, 48 k-points, bands at 1 k-point): 15 s on 4 vCPUs (Intel Xeon).", "BoltzTraP2, band interpolation and Boltzmann transport (28 atoms, 4 bands, 605 irreducible k-points): 22 s on 4 vCPUs (Intel Xeon).", "Together these used 26 vCPU-minutes."]}}